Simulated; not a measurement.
{"material": "amorphous W₇₁Al₂₉", "nominal_atomic_percent": {"Al": 29.0, "W": 71.0}, "how_its_cells_were_made": "The learned potential PET-MAD-S 1.6 cooled 6 melts of about 99 atoms (starting temperature 3200 to 3500 K) at 35 to 120 K/ps, with its pressure corrected to DFT's, to 45% of their starting temperature, and then to 300 K in a few ps. VASP, in r²SCAN at one k-point, without spin, then relaxed each glass's atoms and volume at 0 K. So fast a quench leaves more disorder than a real glass has, and the composition may really crystallise or unmix.", "cell": "Number 2 of 5. One cell's values scatter about the glass's.", "atoms_in_the_cell": {"Al": 30, "W": 73}, "structure": {"method": "A learned potential's quench, relaxed in r²SCAN by VASP.", "cubic_cell_side_angstrom": 11.775, "positions_angstrom": {"Al": [[6.97, 9.52, 2.28], [6.12, 7.61, 4.19], [3.09, 8.66, 11.05], [5.34, 10.86, 7.59], [9.82, 1.27, 7.02], [1.49, 2.82, 3.44], [2.12, 3.28, 8.51], [7.35, 4.38, 1.6], [3.32, 10.38, 2.97], [4.02, 5.94, 5.18], [1.92, 1.67, 1.1], [5.89, 6.3, 6.76], [10.89, 1.58, 2.22], [7.39, 11.24, 11.42], [3.32, 6.19, 10.27], [9.46, 0.48, 4.33], [4.44, 3.06, 9.65], [11.08, 4.31, 3.26], [9.44, 1.25, 11.54], [9.02, 8.91, 7.12], [11.41, 3.34, 7.54], [1.61, 9.15, 1.47], [1.24, 9.34, 4.33], [5.4, 11.45, 1.51], [7.26, 2.37, 5.46], [8.29, 9.8, 4.56], [2.3, 1.61, 5.49], [11.25, 7.73, 7.48], [5.28, 9.84, 10.86], [0.66, 4.94, 1.15]], "W": [[11.06, 10.25, 2.92], [3.22, 3.82, 1.85], [10.03, 6.38, 0.81], [3.16, 10.45, 8.93], [7.06, 3.03, 10.61], [0.85, 7.11, 11.23], [8.75, 2.84, 3.27], [0.12, 11.62, 0.38], [5.42, 10.19, 4.53], [8.32, 0.47, 9.09], [1.17, 9.68, 7.02], [10.91, 8.98, 0.57], [3.37, 5.88, 7.7], [5.66, 5.35, 9.21], [8.12, 5.55, 10.81], [7.59, 7.14, 8.73], [11.71, 2.63, 11.36], [7.2, 1.7, 1.06], [9.75, 10.52, 10.6], [1.94, 5.41, 3.61], [5.82, 2.69, 2.92], [0.83, 10.05, 10.15], [8.18, 8.59, 11.72], [7.5, 9.74, 9.16], [7.12, 6.87, 1.62], [3.91, 8.44, 6.34], [3.1, 10.99, 5.69], [0.82, 5.64, 8.4], [4.87, 8.08, 8.79], [11.38, 2.24, 5.04], [4.78, 3.67, 6.89], [11.19, 0.89, 9.55], [4.61, 8.66, 1.51], [5.11, 1.0, 5.55], [6.6, 8.79, 6.58], [1.59, 7.1, 5.84], [7.64, 11.45, 6.47], [11.69, 11.43, 5.46], [1.96, 7.97, 8.73], [4.46, 2.01, 0.32], [7.47, 4.37, 7.61], [10.6, 8.25, 4.96], [6.99, 0.35, 3.6], [2.96, 6.55, 1.08], [11.09, 5.02, 10.49], [6.76, 4.86, 4.45], [9.69, 3.72, 0.81], [9.33, 3.89, 5.74], [9.27, 8.33, 2.66], [9.0, 5.82, 3.44], [10.23, 7.69, 9.94], [1.86, 4.17, 6.02], [2.31, 1.21, 10.21], [11.26, 5.59, 5.67], [4.91, 5.7, 2.69], [9.81, 5.54, 8.12], [8.44, 6.72, 5.9], [5.21, 4.68, 0.08], [3.72, 1.14, 3.1], [1.12, 0.56, 7.68], [5.35, 0.58, 10.09], [9.0, 11.16, 1.71], [2.29, 3.91, 11.13], [5.65, 7.24, 11.23], [6.51, 1.86, 8.01], [3.75, 1.21, 7.83], [10.6, 10.53, 8.09], [3.24, 7.85, 3.64], [1.24, 0.17, 3.24], [3.95, 3.5, 4.42], [0.13, 7.18, 2.84], [3.08, 11.2, 0.26], [9.38, 3.03, 9.34]]}}, "density": {"method": "The volume that VASP's r²SCAN gave after the learned potential's quench.", "known_error": "Against 31 measured amorphous metals it was 3% high on average, and its root-mean-square error in a change was 9%.", "g_per_cm3": 14.5}, "resistivity": {"method": "Calculated by the Kubo–Greenwood formula, in r²SCAN without spin, by our plane-wave PAW DFT code, at 500 eV on a shifted 3×3×3 mesh. The formula's delta function is broadened to a half-width of 0.1 eV at 1/e of its height. The conductivity is averaged over the axes. The structure is VASP's relaxed one, with no thermal motion, so the temperature enters only by the Fermi function. Spin–orbit coupling, localisation beyond the cell, and a real sample's impurities, voids and surfaces are left out.", "known_error": "It narrowly missed our bar on 93 measured amorphous metals with under 40% of Mn, Fe and Co. It was about 10% low on average, and the root-mean-square error of the logarithm was 26% (32% among films), against 53% for one constant. By a split made afterwards, the 71 that are based on transition metals give 21% against 28%, with 83% of clearly different pairs in the right order, where our bar is 85%. All ten that measure over 300 µΩ cm came out at 0.4 to 0.7 of that. Only one of the 93 held nitrogen, and none was a boride or phosphide of an early transition metal.", "cautions": ["Some of these results are doubtful; see the notes after them."], "at_300_k_microohm_cm": 186.0, "at_other_broadenings_microohm_cm": {"0.05 eV": 204.0, "0.2 eV": 176.0, "0.4 eV": 166.0}, "notes_on_the_results": {"cautions": ["In this cell, the program found no broadening at which the conductivity is level at 300 K.", "Among the checked alloys that were calculated at 100 to 200 µΩ cm, one constant did as well as this method (22%), so a small difference from another such alloy may not be real."]}}, "density_of_states": {"method": "Our sums over the same levels, in r²SCAN without spin, by our plane-wave PAW DFT code, each broadened by exp(−x²/s²) with s = 0.15 eV, and counting both spins.", "known_error": "It wasn't checked against measurements. A measured Sommerfeld coefficient is larger than the bare one, by the electrons' coupling to vibrations and spins.", "at_the_fermi_level_per_ev_and_atom": 0.51}, "run_times": ["r²SCAN ground state and Kubo–Greenwood sums in our DFT code (103 atoms): 231 s on 16 vCPUs (AMD EPYC)."]}